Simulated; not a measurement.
{"formula": "Zr6C2O3N", "space_group": "C2/m", "property": "surface energy and work function", "of": {"face": "(0 0 1)", "terminations": ["3 Zr, with C2N at 1.24 Å beneath it as cut", "3 O, with 3 Zr at 1.46 Å beneath it as cut"]}, "method": {"name": "r²SCAN on a slab", "program": "dft", "known_error": "In our r²SCAN tests, work functions were 0.2 eV too low on average and up to 0.7 (37 faces of 16 crystals), and five elements' mean surface energies within 21% of measurement; compounds' are untested."}, "notes": ["The surface stress is rough: in our test on one face of a metal, it went from 0.8 to 1.9 N/m with the mesh and the thickness.", "The cut breaks 32.4 Zr–O (2.37 to 2.40 Å) bonds per nm², for the two new faces together.", "The slab's two sides differ, so its energy and stress are their means, and any pair of numbers is in the order of the terminations.", "The slab is bare and stoichiometric. A learned potential (PET-OMat) chose its cut and starting positions, from which r²SCAN relaxed it, with its middle held. A reconstruction may have been missed, and no other thickness was tried."], "values": {"mean_surface_energy_J_per_m2": 1.45, "work_function_eV": [4.36, 5.05], "mean_tensile_surface_stress_averaged_over_directions_N_per_m": 0.5, "outer_atoms_move_out_from_slab_middle_A": [{"Zr": 0.03}, {"O": -0.34}]}, "structure": {"cell": {"a": 5.663, "b": 9.807, "c": 5.715, "beta": 109.3}, "sites": [["Zr", "4i", 0.241, 0, 0.2286], ["Zr", "8j", 0.2443, 0.3321, 0.2294], ["C", "4g", 0, 0.1666, 0], ["O", "2c", 0, 0, 0.5], ["O", "4h", 0, 0.332, 0.5], ["N", "2b", 0, 0.5, 0]], "relaxed_in": "r²SCAN", "starting_structure": "a calculated one from the Alexandria database", "slab": {"atoms": 24, "thickness_A": 10.8, "surface_cell": {"a": 5.66, "b": 5.66, "gamma": 120.0}}}, "ground_state": {"method": "r²SCAN", "program": "dft", "energy_above_hull_meV_per_atom": 66, "magnetic_order": "none"}, "notes_on_the_results": {"notes": ["Another cut of this face gives 1.35 J/m²."]}, "run_times": {"this_property": ["The learned potential PET-OMat, first guess at the structure, which DFT may not use (12 atoms): 10 s on 4 vCPUs (AMD EPYC).", "The learned potential PET-OMat, screening and relaxations of candidate slabs, 3 runs (at most 112 atoms): from 25 s (1 face) to 3.4 min (17 faces) on 16 vCPUs (Intel Xeon), summing to 4.3 min.", "r²SCAN relaxation in a fixed cell, 4 runs (cell with vacuum): from 49 s (24 atoms, 49 k-points, 5 steps) to 1.8 min (48 atoms, 28 k-points, 6 steps) on 16 vCPUs, summing to 6.1 min.", "r²SCAN single point, 8 runs: from 30 s (12 atoms, 1,300 k-points) to 2.5 min (60 atoms, 48 k-points, cell with vacuum) on 16 vCPUs (Intel Xeon), summing to 11 min.", "Together these used 5.8 vCPU-hours.", "These runs were for 4 cuts of its faces together."]}}